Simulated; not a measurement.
{"formula": "La3NiAl2O9", "space_group": "P-3m1", "property": "magnetic ordering temperature, exchange couplings and magnons", "method": {"name": "r²SCAN linear response, with a classical Monte Carlo", "program": "The DFT code and UppASD 6.0.2"}, "notes": ["These values belong to the calculated collinear order, which may well not be the real one, and another order would have others.", "The spins are turned slightly, with all the electrons free to relax, and the energy is mapped on E = −Σ J e·e over pairs of unit vectors, so a positive J favours parallel spins.", "The response leaves out the U with which the crystal was relaxed.", "The Curie–Weiss temperature is much rougher than an ordering temperature, and can have the wrong sign where couplings compete.", "A coupling's neighbours are the number of such pairs that an atom of its first site has, on average.", "The remaining notes are on the crystal's structure and ground state.", "r²SCAN+U can choose the wrong magnetic order, or give one to a crystal that really has none."], "caution": "Some of these results are doubtful; see the notes after them.", "values": {"curie_temperature_K": 199, "mean_field_temperature_K": 348, "curie_weiss_temperature_K": 348, "model_keeps_the_order": true, "magnon_bandwidth_meV": 278, "spin_wave_stiffness_meV_Å2": 428, "exchange_stiffness_pJ_per_m": 1.0, "mean_spins_with_what_they_induce_μB": {"Ni": 1.0}, "chief_couplings": [{"pair": "Ni–Ni", "distance_Å": 5.38, "neighbours": 6, "J_meV": 15.3}, {"pair": "Ni–Ni", "distance_Å": 8.52, "neighbours": 12, "J_meV": 0.07}, {"pair": "Ni–Ni", "distance_Å": 9.31, "neighbours": 6, "J_meV": -0.49}]}, "structure": {"cell": {"a": 5.375, "c": 6.609}, "sites": [["La", "1a", 0, 0, 0], ["La", "2d", "1/3", "2/3", 0.3409], ["Ni", "1b", 0, 0, 0.5], ["Al", "2d", "1/3", "2/3", 0.8415], ["O", "3e", 0.5, 0, 0], ["O", "6i", 0.1702, 0.8298, 0.6694]], "relaxed_in": "r²SCAN+U (U = 2.4 eV on Ni)", "starting_structure": "a calculated one from the Alexandria database"}, "ground_state": {"method": "r²SCAN+U", "program": "dft", "energy_above_hull_meV_per_atom": 43, "magnetic_order": "ferromagnetic", "kind_of_order_is_decided_in_this_method": false}, "notes_on_the_results": {"notes": ["An oxide or a halide without a gap is often a false metal, whose couplings can be far from the real crystal's.", "In this calculation it is a metal.", "All of one atom's couplings add up to: Ni +90.1 meV. The model fades them out between 12 and 24 Å, and each sum is of the faded ones, though the chief couplings are given whole.", "In the model this order is stable against every small turn, so no spiral, canting or other order lies lower.", "Moments this small change their size as they turn, which the model leaves out, so the temperatures may be wrong by a factor of two or more.", "The magnons are from linear spin-wave theory without anisotropy. Their stiffness is the geometric mean of three principal values that run from 53 to 1200 meV Å². The higher magnons would be broadened by the electrons' spin flips. The model holds these small moments at a fixed size, so its magnons may be far off.", "The response is on a k-mesh of 486 points, with a smearing of 0.1 eV.", "A metal's distant couplings converge slowly. In our test on 142 metals of up to 16 atoms, by the force theorem, a k-mesh 1.5 times as fine, with the couplings faded out by 36 Å, changed the mean-field temperature by a median 1%. It changed those stiffnesses and magnon speeds that we would give as values by a median 3%, and one in ten by over 14%, and it reversed the order's stability against small turns in 9 of the metals.", "The remaining notes are on the crystal's structure and ground state.", "The magnetic order is undecided, since the lowest states are too close to rank with confidence.", "The Ni ions lie on a symmetry axis and, by a rough count from the net moment, may have their d level partly filled, and no run started from a Jahn–Teller distortion that alternates from ion to ion. So r²SCAN+U could have missed a gap that needs such a distortion, or an order of the orbitals or charges.", "The ground state's Fermi level lies about 0.3 eV below a gap of about 2.4 eV, with 1 hole between them for every 15 atoms.", "The crystal comes out as a metal with its U, which suits insulators: a U favours moments, and an order of charges or orbitals that would open a gap can be missed."]}, "run_times": {"this_property": ["r²SCAN single point (15 atoms, 100 k-points, spin-polarised, light settings): 17 s on 4 vCPUs (Intel Xeon).", "r²SCAN single point with exchange couplings (15 atoms, 486 k-points, spin-polarised): 7.2 min on 4 vCPUs (Intel Xeon).", "UppASD, classical Heisenberg Monte Carlo temperature scan with the model's ground state and spin waves (1 spin and 171 couplings per cell, supercells of some thousands of spins): 2.3 min on 2 vCPUs (AMD EPYC).", "Together these used 34 vCPU-minutes."]}}